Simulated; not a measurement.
{"formula": "MgSc2SnO6", "space_group": "R3", "property": "second-order optical susceptibility", "method": {"name": "r²SCAN perturbation theory to third order, for the electrons at low frequency with the ions held", "program": "The DFT code, with our own scripts for the figures over directions", "known_error": "In our tests on 17 crystals with gaps over 1.5 eV in r²SCAN, a main entry was typically 15% from the one measured with infrared light and at worst 3 times it, in NaNO₂, and small entries were far rougher."}, "notes": ["The response has local fields but no excitons, and keeps r²SCAN's own gap, which is about 4.6 eV on its k-mesh, though a mesh can miss the band edges.", "d is half of χ⁽²⁾, in Voigt's notation with x along a and z along c. Symmetry, and Kleinman's at low frequency, gives the entries that aren't listed, and all change sign in the inverted crystal.", "A powder's d is Kurtz and Perry's root mean square over orientations, which ignores phase matching. The largest d is a size, without its sign.", "Miller's ratio is the powder's d over the cube of the mean linear susceptibility.", "Where a cation has a lone pair, as Pb, Bi and Sn can, r²SCAN can greatly overstate the polar distortion, as it did in PbTiO₃ and Sn₂P₂S₆.", "The values leave out spin–orbit coupling.", "The remaining notes are on the crystal's structure and ground state.", "The gap in r²SCAN is typically 20 to 30% too narrow, by our tests."], "structure": {"cell": {"a": 5.295, "c": 14.203}, "sites": [["Mg", "3a", 0, 0, 0], ["Sc", "3a", 0, 0, 0.2128], ["Sc", "3a", 0, 0, 0.7119], ["Sn", "3a", 0, 0, 0.5037], ["O", "9b", 0.0024, 0.704, 0.6043], ["O", "9b", 0.009, 0.3074, 0.1055]], "relaxed_in": "r²SCAN", "starting_structure": "a calculated one from the Alexandria database"}, "values": {"powder_d_pm_per_V": 2.02, "largest_d_with_pump_and_harmonic_polarised_alike_pm_per_V": 3.47, "light_polarised_for_that_d": "along c", "d_pm_per_V": {"d33": -3.47, "d11": 1.67, "d31": 1.29, "d22": 0.39}, "refractive_indices_for_light_polarised": {"across c": 2.014, "along c": 1.961}, "miller_ratio_pm_per_V": 0.076}, "ground_state": {"method": "r²SCAN", "program": "dft", "energy_above_hull_meV_per_atom": 41, "magnetic_order": "none"}, "run_times": {"this_property": ["r²SCAN DFPT Raman tensors and χ⁽²⁾ with their ground state (10 atoms, 3×3×3 k-mesh, 4×4×4 k-mesh for the density and further k-points of its own for the field's response): 38 s on 16 vCPUs (Intel Xeon)."]}}